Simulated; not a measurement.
{"formula": "GdTe2", "space_group": "P4/nmm", "property": "surface energy and work function", "of": {"face": "(1 0 0)", "termination": "GdTe2, with GdTe2 at 2.22 Å beneath it as cut"}, "method": {"name": "r²SCAN+rVV10 on a slab", "program": "dft", "known_error": "In our r²SCAN tests on four faces of Fe and Ni, work functions were 0.25 to 1.0 eV too low, and Fe's mean surface energy matched measurement; other magnets' are untested."}, "notes": ["The slab was started in the crystal's magnetic order, and no other was tried at the face.", "The surface stress is rough: in our test on one face of a metal, it went from 0.8 to 1.9 N/m with the mesh and the thickness.", "The moments are sizes, for each element's outermost atoms, however deep those lie. Each is within a sphere whose radius is about 0.4 of its atom's shortest bond, so a change in that bond at the face changes the value by that alone.", "The cut breaks 15.2 Gd–Te (3.26 to 3.28 Å) and 5.1 Te–Te (3.14 Å) bonds per nm², for the two new faces together.", "The values leave out spin–orbit coupling."], "caution": "The crystal's structure or ground state is in some doubt; see the notes after the results.", "structure": {"origin_choice": 2, "cell": {"a": 4.439, "c": 8.918}, "sites": [["Gd", "2c", 0.25, 0.25, 0.2715], ["Te", "2a", 0.75, 0.25, 0], ["Te", "2c", 0.25, 0.25, 0.6299]], "relaxed_in": "r²SCAN+rVV10", "starting_structure": "a calculated one from the Materials Project", "slab": {"atoms": 24, "thickness_A": 17.8, "surface_cell": {"a": 4.44, "b": 8.92, "gamma": 90.0}}}, "values": {"surface_energy_J_per_m2": 0.65, "work_function_eV": 5.33, "tensile_surface_stress_averaged_over_directions_N_per_m": 0.8, "outer_atoms_move_out_from_slab_middle_A": {"Te": {"least": -0.04, "greatest": 0.47}, "Gd": -0.39}, "moment_within_spheres_of_topmost_atoms_μB": {"Gd": 7.05}, "their_moment_within_spheres_in_the_crystal_μB": {"Gd": 7.05}}, "ground_state": {"method": "r²SCAN+rVV10", "program": "dft", "energy_above_hull_meV_per_atom": 6, "magnetic_order": "antiferromagnetic", "kind_of_order_is_decided_in_this_method": false}, "notes_on_the_results": {"notes": ["The slab is bare and stoichiometric. A learned potential (PET-OMat, with Tb for Gd) chose its cut and starting positions, from which r²SCAN+rVV10 relaxed it, with its middle held. A reconstruction may have been missed, and no other thickness was tried.", "Another cut of this face gives 0.7 J/m².", "The remaining notes are on the crystal's structure and ground state.", "The magnetic order is undecided, since the lowest states are too close to rank with confidence.", "r²SCAN+rVV10 can choose the wrong magnetic order in a metal."]}, "run_times": {"this_property": ["The learned potential PET-OMat, first guess at the structure, which DFT may not use (12 atoms): 9 s on 4 vCPUs (AMD EPYC).", "The learned potential PET-OMat, screening and relaxations of candidate slabs, 3 runs (at most 96 atoms): from 31 s (1 face) to 3.0 min (12 faces) on 16 vCPUs (AMD EPYC), summing to 4.3 min.", "r²SCAN+rVV10 relaxation in a fixed cell, 4 runs (spin-polarised, cell with vacuum): from 56 s (24 atoms, 45 k-points, 5 steps) to 7.4 min (48 atoms, 20 k-points, 6 steps) on 16 vCPUs (AMD EPYC), summing to 14 min.", "r²SCAN+rVV10 single point, 8 runs (spin-polarised): from 62 s (12 atoms, 728 k-points) to 8.1 min (48 atoms, 42 k-points, cell with vacuum) on 16 vCPUs, summing to 22 min.", "r²SCAN+rVV10 single point with band energies (48 atoms, 42 k-points, bands at 17 k-points, spin-polarised, cell with vacuum): 8.8 min on 16 vCPUs (AMD EPYC).", "Together these used 13 vCPU-hours.", "These runs were for 4 cuts of its faces together."]}}